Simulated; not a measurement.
{"property": "how strain changes a hop's barrier", "host": "zircon-type HfSiO4", "formula": "HfSiO4", "defect": "Cl on a site of O paired with a vacancy of O", "symbol": "Cl_O–v_O", "method": "Plane-wave PAW DFT, in a supercell of 180 sites with one k-point away from Γ, Gaussian smearing of 0.01 eV and no symmetry, at 0 K and without vibrations, dispersion or spin–orbit coupling. The starts are the lowest form and the highest saddle of the lowest path for long-range travel that a search with elastic bands had found in r²SCAN, without strain and with an older build. That path keeps the vacancy within 4.2 Å of the guest. r²SCAN relaxed the atoms to 0.005 eV/Å without strain, and to 0.01 at each strain of the series. The saddle, to twice those forces, came from a minimum-mode search that tested its curvature and order once but not its ends, and was mostly followed by relaxations across that mode and our own Newton steps along it. HSE06 and PBEsol each moved the atoms again, without strain. Each method has its own lattice and elastic constants, and its cutoff's middle is 570 eV in r²SCAN, 510 eV in HSE06 and 510 eV in PBEsol. Each relaxed cell was searched for lower electronic states. A strained one starts from the unstrained structure and magnetic order, so another form may come lower under strain. Dipoles come from the stress less the perfect supercell's, averaged over the defect's own symmetry. Charged formation energies have Kumagai and Oba's correction, with r²SCAN's static permittivity and its slope in the strain. Their dipoles take the band edge's own slope, in place of the program's estimated offset. A barrier is a plain difference of energies.", "known_error": "This kind missed its check against measurements. The main methods missed five measured migration volumes, all small, by 93% of their mean size on average. Only one was in a host with a gap, germanium, where r²SCAN has the right sign but over twice the size. No saddle's anisotropy was checked. A migration volume can depend on the supercell's size, mostly in oxides and Ge. In r²SCAN a larger supercell changed 13 of 77 migration volumes by over 10% and 0.5 Å³, with a median of 19% among those. Ten of them were among the 32 in oxides, and two among the five in Ge.", "definitions": "Strain and stress are positive in tension. The conventional cell's a lies along x and its b in the plane of x and y, and tensors are listed as xx, yy, zz, yz, xz and xy. The elastic dipole is minus the formation energy's slope in the strain, with the atoms' chemical potentials fixed. The relaxation volume is that energy's slope in the pressure, where 1 Å³ is 6.24 meV/GPa. It's the crystal's change of volume at a fixed number of sites. An atom's listed neighbours are only its nearest, and may leave out bonds that are over about a tenth longer. So these volumes and the series leave out the new site that a vacancy's atom may take elsewhere, which its formation volume and enthalpy would include. A charged defect's values depend on where its electrons go, and have the Fermi level tied to the valence band's top unless they name the conduction band. Where a strain splits either edge, dipoles and slopes take its mean. The barrier is the saddle's energy over the lowest form's, which needn't lie beside it, and leaves out the defect's formation. The migration dipole is the saddle's less the mean over the lowest form's orientations, and a positive migration volume means that pressure raises the barrier. Under biaxial strain the crystal is a film on the named plane with a free face, and under uniaxial stress a bar along the named direction with free sides, both by linear elasticity. Slopes are for the printed orientation under each equivalent plane or direction. The series takes at each sign the one that lowers the energy most, as if the defect could turn, and does so for the form and the saddle separately, so it gives the easiest copy of this hop, which needn't be enough for long-range travel. The barrier's slopes hold only while a strain splits the lowest form's orientations by less than kT.", "notes": ["Another saddle on the path lay within 0.15 eV of this one, and could become the highest under strain.", "This charge needn't be the stable one at a given Fermi level."], "host_crystal": {"space_group": "I4_1/amd", "a_b_c_Å": {"r²SCAN": [6.581, 6.581, 5.971], "HSE06": [6.591, 6.591, 5.958], "PBEsol": [6.582, 6.582, 5.965]}, "volume_per_atom_Å3": {"r²SCAN": 10.78, "HSE06": 10.78, "PBEsol": 10.77}, "bulk_modulus_GPa": {"r²SCAN": 235, "HSE06": 231, "PBEsol": 226}, "elastic_constants_in_r²SCAN_GPa": {"C11": 448, "C12": 69, "C13": 156, "C33": 501, "C44": 117, "C66": 53}, "band_gap_eV": {"r²SCAN": 5.99, "HSE06": 7.24, "PBEsol": 5.37}, "gap_under_pressure_meV_per_GPa": {"r²SCAN": 24.8, "HSE06": 24.6, "PBEsol": 22.8}}, "lowest_form": {"charge": 3, "net_spin_μB": 0, "structure_in_r²SCAN": {"point_group_within_0.1_Å": "1", "in_words": "One Cl has 2 Hf at 2.46 to 2.60 Å, 1 O at 2.59 Å and 5 O at 2.79 to 2.91 Å, and lies 0.43 Å from a site of O, which in the perfect crystal has 3 neighbours at a mean 2.00 Å. One Si lies between the sites, with 4 O at 1.58 to 1.69 Å. A site of O, which in the perfect crystal has 3 neighbours at a mean 2.00 Å, is empty, with 2 Hf at 2.29 to 2.41 Å from its middle. A site of Si, which in the perfect crystal has 4 neighbours at a mean 1.62 Å, is empty, with 1 Cl at 1.35 Å and 2 O at 1.76 to 1.82 Å from its middle. The host's other largest moves are O by 0.42 Å and O by 0.39 Å.", "nearest_atoms_Å": ["Cl -0.19 -1.17 -0.82", "Si 1.32 1.27 -0.07", "O 1.30 0.21 1.12", "O 0.25 1.34 -1.24", "O 1.29 2.87 0.47", "O 2.92 1.17 -0.59", "Hf -3.43 -0.06 1.37", "Hf 0.14 -0.06 3.00", "Hf 0.04 -3.50 -1.60", "Hf 0.02 -0.02 -3.14", "O -1.19 -3.50 0.35", "O 0.04 -2.12 -3.46", "O -2.03 0.02 -2.69", "O 1.26 -3.42 0.32"]}, "Bader_charges_and_volumes_in_r²SCAN": "Cl -0.67 e and 22.0 Å³; Si +3.31 e and 2.8 Å³; the perfect host's Hf +2.81 e and 9.4 Å³; the perfect host's O -1.53 e and 13.1 Å³; the perfect host's Si +3.32 e and 2.8 Å³", "elastic_dipole_eV": {"r²SCAN": [14.4, 17.5, 12.2, -5.1, 7.3, 0.6], "HSE06": [14.6, 17.1, 12.8, -5.1, 7.3, 0.6], "PBEsol": [13.1, 15.7, 11.7, -4.6, 6.6, 0.4]}, "relaxation_volume_Å3": {"r²SCAN": 10.3, "HSE06": 10.5, "PBEsol": 9.8}, "relaxation_volume_with_the_Fermi_level_at_the_conduction_band_Å3": {"r²SCAN": 22.2, "HSE06": 22.4, "PBEsol": 20.7}}, "saddle": {"charge": 3, "net_spin_μB": 0, "structure_in_r²SCAN": {"point_group_within_0.1_Å": "1", "in_words": "One Cl has 1 Si at 2.08 Å, 1 Hf at 2.45 Å and 1 Hf at 2.61 Å, and lies 0.26 Å from a site of O, which in the perfect crystal has 3 neighbours at a mean 2.00 Å. One O lies between the sites, with 1 Si at 1.61 Å and 1 Hf at 2.12 Å. A site of O, which in the perfect crystal has 3 neighbours at a mean 2.00 Å, is empty, with 1 Si at 1.96 Å and 2 Hf at 2.27 to 2.40 Å from its middle. A site of O, which in the perfect crystal has 3 neighbours at a mean 2.00 Å, is empty, with 1 Si at 1.44 Å, 1 Hf at 2.29 Å and 1 Hf at 2.45 Å from its middle. The host's other largest moves are Si by 0.68 Å, O by 0.68 Å and Si by 0.37 Å.", "nearest_atoms_Å": ["Cl 1.75 -1.36 -0.88", "O -0.41 0.43 0.20", "Si 1.19 0.42 0.04", "O 2.22 0.19 1.22", "Si -1.60 -0.48 -1.59", "Hf -1.86 -0.24 1.59", "Hf -1.70 3.31 0.02", "Hf 1.57 -3.72 -1.52", "Hf 1.64 -0.10 3.18", "Hf 1.67 -0.05 -3.13"]}, "Bader_charges_and_volumes_in_r²SCAN": "Cl -0.75 e and 19.0 Å³; O -1.57 e and 14.6 Å³", "elastic_dipole_eV": {"r²SCAN": [5.2, 33.5, 19.8, 1.1, -2.7, 1.6], "HSE06": [6.6, 33.8, 21.1, 1.2, -2.2, 1.5], "PBEsol": [4.6, 29.8, 18.6, 0.6, -2.7, 1.5]}, "relaxation_volume_Å3": {"r²SCAN": 13.3, "HSE06": 14.1, "PBEsol": 12.4}, "relaxation_volume_with_the_Fermi_level_at_the_conduction_band_Å3": {"r²SCAN": 25.2, "HSE06": 26.0, "PBEsol": 23.4}}, "hop": {"largest_moves_between_its_ends": "O by (2.4, -0.1, 0.0) Å, O by (1.5, -0.9, 1.6) Å and Si by (1.2, -0.9, 0.2) Å", "barrier_eV": {"r²SCAN": 3.26, "HSE06": 3.32, "PBEsol": 3.07}, "migration_dipole_eV": {"r²SCAN": [-10.8, 17.5, 7.5, 1.1, -2.7, 1.6], "HSE06": [-9.3, 17.9, 8.3, 1.2, -2.2, 1.5], "PBEsol": [-9.9, 15.4, 6.8, 0.6, -2.7, 1.5]}, "migration_volume_Å3": {"r²SCAN": 3.0, "HSE06": 3.6, "PBEsol": 2.6}, "slopes_of_the_barrier": {"meV_per_%_of_biaxial_strain": {"(0 0 1)": {"r²SCAN": -21, "HSE06": -35, "PBEsol": -13}}, "meV_per_%_of_strain_under_uniaxial_stress": {"[1 0 0]": {"r²SCAN": 139, "HSE06": 126, "PBEsol": 128}, "[0 1 0]": {"r²SCAN": -158, "HSE06": -159, "PBEsol": -140}}}, "classical_rates_with_an_assumed_prefactor_of_1e13_per_s": {"at_400_°C": {"log10_of_hops_per_s": {"r²SCAN": -11.4, "HSE06": -11.9, "PBEsol": -10.0}, "factor_at_1_GPa_of_pressure": {"r²SCAN": 0.73, "HSE06": 0.68, "PBEsol": 0.76}, "range_of_the_methods_in_decades": 1.9}}}, "agreement_of_the_methods": "Each of the defect's volumes and slopes has 3 methods. Of the 8 that aren't close to zero, they agree on every sign, and their range is a median 11% of the largest size.", "series_in_r²SCAN": {"hydrostatic_pressure": {"volume_change_%": [-1.5, 0.0, 1.5], "pressure_GPa": [3.67, 0.0, -3.39], "lowest_form": {"mean_distance_from_Cl_to_its_2_nearest_Hf_Å": [2.528, 2.531, 2.533], "mean_distance_from_an_empty_site_of_O_to_its_neighbours_less_any_that_has_left_its_site_Å": [2.33, 2.353, 2.375]}, "saddle": {"mean_distance_from_Cl_to_its_1_nearest_Si_Å": [2.069, 2.082, 2.095], "mean_distance_from_an_empty_site_of_O_to_its_neighbours_less_any_that_has_left_its_site_Å": [2.117, 2.135, 2.153]}, "barrier_eV": [3.321, 3.265, 3.191]}, "biaxial_strain_on_(0 0 1)": {"strain_%": [-2.0, -1.0, 0.0, 1.0, 2.0], "stress_GPa": [-9.27, -4.41, 0.0, 3.98, 7.53], "volume_change_per_unit_strain": 1.38, "lowest_form": {"mean_distance_from_Cl_to_its_2_nearest_Hf_Å": [2.527, 2.528, 2.531, 2.535, 2.542], "mean_distance_from_an_empty_site_of_O_to_its_neighbours_less_any_that_has_left_its_site_Å": [2.316, 2.335, 2.353, 2.37, 2.387]}, "saddle": {"mean_distance_from_Cl_to_its_1_nearest_Si_Å": [2.064, 2.073, 2.082, 2.09, 2.098], "mean_distance_from_an_empty_site_of_O_to_its_neighbours_less_any_that_has_left_its_site_Å": [2.104, 2.119, 2.135, 2.15, 2.165]}, "barrier_eV": [3.255, 3.273, 3.265, 3.233, 3.184]}, "uniaxial_stress_along_[1 0 0]_unless_another_is_named": {"strain_%": [-1.0, 0.0, 1.0], "stress_GPa": [-4.13, 0.0, 3.83], "volume_change_per_unit_strain": 0.65, "lowest_form": {"direction": ["[1 0 0]", null, "[0 1 0]"], "mean_distance_from_Cl_to_its_2_nearest_Hf_Å": [2.533, 2.531, 2.538], "mean_distance_from_an_empty_site_of_O_to_its_neighbours_less_any_that_has_left_its_site_Å": [2.329, 2.353, 2.346]}, "saddle": {"direction": ["[1 0 0]", null, "[0 1 0]"], "mean_distance_from_Cl_to_its_1_nearest_Si_Å": [2.074, 2.082, 2.082], "mean_distance_from_an_empty_site_of_O_to_its_neighbours_less_any_that_has_left_its_site_Å": [2.13, 2.135, 2.143]}, "barrier_eV": [3.137, 3.265, 3.12]}}, "run_times": ["r²SCAN relaxation and search for lower states of the perfect supercell, in the DFT code (180 atoms): 201 s on 16 vCPUs (AMD EPYC).", "r²SCAN relaxation and search for lower states, in the DFT code (179 atoms): 246 s on 16 vCPUs (AMD EPYC).", "r²SCAN relaxations and searches for lower states under strain of the perfect supercell, in the DFT code, 4 runs (180 atoms): 239 to 641 s each on 16 vCPUs (AMD EPYC).", "r²SCAN relaxations and searches for lower states under strain, in the DFT code (179 atoms): 1,563 s on 16 vCPUs (AMD EPYC).", "r²SCAN saddle search and search for lower states, in the DFT code (179 atoms): 840 s on 16 vCPUs (AMD EPYC).", "r²SCAN saddle searches and searches for lower states under strain, in the DFT code (179 atoms): 2,071 s on 16 vCPUs (AMD EPYC).", "HSE06 relaxation and search for lower states of the perfect supercell, in the DFT code (180 atoms): 38 s on one H200.", "HSE06 relaxation and search for lower states, in the DFT code (179 atoms): 40 s on one H200.", "HSE06 saddle search and search for lower states, in the DFT code (179 atoms): 49 s on one H200.", "PBEsol relaxation and search for lower states of the perfect supercell, in the DFT code (180 atoms): 111 s on 8 vCPUs (AMD EPYC).", "PBEsol relaxation and search for lower states, in the DFT code (179 atoms): 198 s on 8 vCPUs (AMD EPYC).", "PBEsol saddle search and search for lower states, in the DFT code (179 atoms): 268 s on 8 vCPUs (AMD EPYC)."]}